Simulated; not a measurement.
{"title": "On amorphous ZrF₄, Si(CH₃)₄ hands one CH₃ to one Zr atom, and leaves with one of the surface's halogen atoms", "sort": "barrier of a ligand exchange", "process": "A model of a step in thermal atomic layer etching. Materials and reagents are varied systematically, so this pair needn't be a known or workable etch.", "equation": "F* + Si(CH₃)₄ → CH₃* + SiF(CH₃)₃", "notation": "A star marks what is bound to the surface. Each gas is the one written molecule, though some would condense or form dimers, as those of Al and Ga do strongly.", "surface": "amorphous ZrF₄. The reacting atom is one of the top Zr atoms, chosen for its low coordination. It starts with 6 F as neighbours, of which 1 F is terminal. Only paths that hand the ligand to that atom were searched.", "series": [{"series": "On fluorides and fluorinated surfaces, Si(CH₃)₄ hands one CH₃ to a metal atom, and leaves with one of the surface's halogen atoms", "what_changes": "the surface", "here": "amorphous ZrF₄"}, {"series": "On surfaces of ZrF₄, Si(CH₃)₄ hands one CH₃ to a metal atom, and leaves with one of the surface's halogen atoms", "what_changes": "the face or the site", "here": "amorphous ZrF₄"}, {"series": "On amorphous ZrF₄, a reagent hands one CH₃ to one Zr atom, and leaves with one of the surface's halogen atoms", "what_changes": "the reagent", "here": "Si(CH₃)₄"}, {"series": "On amorphous ZrF₄, Si(CH₃)₃L hands one L to one Zr atom, and leaves with one of the surface's halogen atoms", "what_changes": "the ligand L", "here": "CH₃"}, {"series": "On amorphous ZrF₄, SiL₄ hands one L to one Zr atom, and leaves with one of the surface's halogen atoms", "what_changes": "the ligand L", "here": "CH₃"}], "method": {"slab": "The slab is the lowest of 16 melts that were quenched within about 25 ps by the learned potential PET-MAD with D3(BJ). Both its sides were relaxed in r²SCAN+rVV10 before its lowest atoms were held. For this record DFT relaxed all but the 29 held atoms of the slab's 105 (Zr₂₁F₈₄), in a periodic cell of 11.80 by 11.80 Å at 90° (1.39 nm²) that is 30 Å high.", "dft": "Plane-wave PAW DFT, with a cutoff of 570 eV (around which the plane waves fade out), the Γ point alone, Gaussian smearing of 0.02 eV and a dipole correction. Each gas is one molecule in a box, at the same cutoff. Structures were converged on r²SCAN+rVV10's own forces, to 0.03 eV/Å unless a doubt says otherwise, by our optimiser, in which a learned potential only chooses the next point. Each energy is then a single point with a search for lower electronic states, magnetic ones included. The values in HSE06-D3(BJ), rev-vdW-DF2, RPBE and ωB97M-V are such single points on r²SCAN+rVV10's structures, and not those methods' own minima or saddles. RPBE has no dispersion term, so can put a state that dispersion binds, as it does a large adsorbed molecule, far too high.", "search": "Paths were searched with the potential PET-MAD (PET-MAD-S 1.6, learned from r²SCAN without spin), with D3(BJ) added. From 60 choices of reacting atoms it relaxed 199 poses with the bonds half made, tried to climb from 32 of them to saddles, and drove the bonds from 20 other starts, and found 51 paths, repeats included. The choices were of these sorts: Si goes to a terminal F of the same Zr atom; Si goes to a bridging F of the same Zr atom; Si goes to a terminal F that isn't bonded to that Zr atom. 7 of the lowest paths were then tried in DFT. The record gives one that runs downhill from the gas if there is one, and otherwise the lowest, preferring those without side reactions. Each saddle has a negative curvature in DFT, and was followed down on both sides. A lower path, or another reaction altogether, may exist. Any barrier between the gas and the path's start wasn't searched for in DFT. Where a path's products lie above its saddle, it was ranked mostly by their energy in the potential. The potential also searched for deeper bound states, from about 30 starts in which the ligand had already passed. By the potential, none was deep enough for its rise to the products to exceed the path's largest.", "zero_point_terms": "They are harmonic, from the vibrations of 15 atoms at and around the reacting bonds, with all the others held. None is given for a value whose free molecule isn't wholly among those atoms.", "warnings": "The optimiser's points go through the program's interface for dynamics, which can warn of a trajectory's energy whenever the search jumps to an unrelated structure. A real change of electronic state at a given structure shows against its single point, and is then listed as a doubt."}, "known_errors": ["This sort missed our check against the temperatures at which chlorosilanes begin to exchange Cl for F on fluoride powders, which tests only an order. Over 14 cases, the path's highest point over the free reagent in r²SCAN+rVV10 put 16 of 22 like pairs (73%) in the measured order, where the mark was 75% and chance gives 50%. No other reagent or sort of surface was tested. Si(CH₃)₄, which doesn't react, lay above SiCl₄ on 5 of the 5 fluorides that have both values, where the mark was 5 of 6. No single step's measured barrier was found.", "A search with twice the effort and another seed led DFT to a highest saddle or a product over 0.1 eV lower in 8 of 28 repeated cases (by up to 1.19 eV), and to another sort of outcome in 3. On bare oxides alone, it found a lower one in 4 of 7. A finer k-mesh changed 14 cases' energies by 0.003 eV on average (0.4% of their mean size), and by at most 0.01.", "Molecules and crystals passed our check of the changes between like cases, against measured or tabulated enthalpies, which include the vibrations that these energies lack. r²SCAN+rVV10's mean errors, with their shares of the enthalpies' mean size, were 0.17 eV (5%) for 19 sublimations of halides, 0.10 eV (9%) for 13 gaseous dimers and adducts, 0.31 eV (33%) for 9 gas reactions that each exchange two to four F for Cl (half of it from InF₃ alone) and 0.33 eV (35%) for 4 reactions that form gaseous acetylacetonates. In the first two groups its values mostly lie above the enthalpies. On r²SCAN+rVV10's structures the four shares were 4, 8, 50 and 52% in HSE06-D3(BJ); 11, 10, 39 and 46% in rev-vdW-DF2; 43, 42, 41 and 53% in RPBE; 4, 5, 35 and 24% in ωB97M-V.", "Energies are electronic ones, extrapolated to no smearing, with no zero-point, thermal or entropy terms and no spin–orbit coupling. They hold for this slab and coverage, and the slab's size wasn't varied for this case."], "doubts": ["An amorphous surface has many unlike sites, and this is one site of one small model."], "reacting_bonds": {"site_and_mechanism": "Si goes to a terminal F of the same Zr atom", "bonds_to_form": ["C115–Zr91", "Si106–F26"], "bonds_to_break": ["Si106–C115"], "bonds_free_to_break_or_stay": ["F26–Zr91"]}, "outcome": "One saddle was found on the path.", "values": [{"quantity": "barrier", "definition": "The energy of the saddle less that of the adsorbed complex. The path itself starts 0.19 eV above the latter, and no barrier between those two was calculated.", "eV": {"r²SCAN+rVV10": 1.56, "HSE06-D3(BJ)": 1.72, "rev-vdW-DF2": 1.64, "RPBE": 2.01, "ωB97M-V": 1.57}, "agreement": "The slab's 4 methods with dispersion span 0.16 eV, or 10% of r²SCAN+rVV10's value.", "zero_point_term_to_add_eV": {"r²SCAN+rVV10": -0.02}}, {"quantity": "saddle's energy from the gas", "definition": "The energy of the saddle less that of the reactants apart. It's negative where the saddle lies below the gas's level.", "eV": {"r²SCAN+rVV10": 1.08, "HSE06-D3(BJ)": 1.18, "rev-vdW-DF2": 1.26, "RPBE": 2.35, "ωB97M-V": 1.08}, "agreement": "The slab's 4 methods with dispersion agree on the sign, and span 0.18 eV, or 17% of r²SCAN+rVV10's value. RPBE, without dispersion, has the same sign as r²SCAN+rVV10."}, {"quantity": "reverse barrier", "definition": "The energy of the saddle less that of the path's end.", "eV": {"r²SCAN+rVV10": 1.26, "HSE06-D3(BJ)": 1.31, "rev-vdW-DF2": 1.19, "RPBE": 1.43, "ωB97M-V": 1.28}, "agreement": "The slab's 4 methods with dispersion span 0.12 eV, or 10% of r²SCAN+rVV10's value.", "zero_point_term_to_add_eV": {"r²SCAN+rVV10": 0.01}}, {"quantity": "largest rise", "definition": "Each method's own largest rise from one state to a later one, between the reactants and the products, among the states that it calculated. In r²SCAN+rVV10 it's from the adsorbed complex to the saddle.", "eV": {"r²SCAN+rVV10": 1.56, "HSE06-D3(BJ)": 1.72, "rev-vdW-DF2": 1.64, "RPBE": 2.35, "ωB97M-V": 1.57}, "agreement": "The slab's 4 methods with dispersion span 0.16 eV, or 10% of r²SCAN+rVV10's value.", "zero_point_term_to_add_eV": {"r²SCAN+rVV10": -0.02}}, {"quantity": "adsorption energy", "definition": "The energy of the adsorbed complex less that of the reactants apart. It's negative where the gas binds, before it reacts. Only places near the reacting sites were searched.", "eV": {"r²SCAN+rVV10": -0.48, "HSE06-D3(BJ)": -0.55, "rev-vdW-DF2": -0.38, "RPBE": 0.34, "ωB97M-V": -0.5}, "agreement": "The slab's 4 methods with dispersion agree on the sign, and span 0.17 eV, or 35% of r²SCAN+rVV10's value. RPBE, without dispersion, has the opposite sign to r²SCAN+rVV10."}, {"quantity": "reaction energy", "definition": "The energy of the products apart less that of the reactants apart. It's negative where the step releases energy. The surface after was relaxed from this path's end, and may not be in its lowest form.", "eV": {"r²SCAN+rVV10": 0.8, "HSE06-D3(BJ)": 0.79, "rev-vdW-DF2": 0.85, "RPBE": 0.86, "ωB97M-V": 0.78}, "agreement": "The slab's 4 methods with dispersion agree on the sign, and span 0.07 eV, or 9% of r²SCAN+rVV10's value. RPBE, without dispersion, has the same sign as r²SCAN+rVV10."}, {"quantity": "reaction energy before anything leaves", "definition": "The energy of the path's end less that of the reactants apart.", "eV": {"r²SCAN+rVV10": -0.18, "HSE06-D3(BJ)": -0.14, "rev-vdW-DF2": 0.07, "RPBE": 0.93, "ωB97M-V": -0.2}, "agreement": "The slab's 4 methods with dispersion disagree on the sign, and span 0.27 eV, or 150% of r²SCAN+rVV10's value. RPBE, without dispersion, has the opposite sign to r²SCAN+rVV10."}, {"quantity": "desorption energy of what leaves", "definition": "The energy of the products apart less that of the path's end. It includes the surface's relaxation afterwards, and no barrier to it was searched for.", "eV": {"r²SCAN+rVV10": 0.97, "HSE06-D3(BJ)": 0.92, "rev-vdW-DF2": 0.78, "RPBE": -0.06, "ωB97M-V": 0.98}, "agreement": "The slab's 4 methods with dispersion agree on the sign, and span 0.20 eV, or 21% of r²SCAN+rVV10's value. RPBE, without dispersion, has the opposite sign to r²SCAN+rVV10."}], "rate_constants": {"about": "log₁₀ of rates in s⁻¹ over one saddle at one site, by harmonic transition-state theory. Each takes its method's energies, and r²SCAN+rVV10's quantum vibrations of the atoms that the zero-point terms cover, with those under 50 cm⁻¹ raised to that. The spread is that of the methods with dispersion. It isn't the whole error, since tunnelling, other paths, anharmonic motion and the other atoms' entropy are left out. None is given where a barrier is too low for the theory, or from a molecule that the method binds by under 3kT. They haven't been checked against measurements, and aren't rates of growth or etching.", "tables": [{"of": "From the adsorbed complex over the saddle. The molecule can desorb instead, so this doesn't rank gases by how readily they react.", "rates": [{"celsius": 150, "log10_per_second": {"r²SCAN+rVV10": -6.8, "HSE06-D3(BJ)": -8.7, "rev-vdW-DF2": -7.7, "RPBE": null, "ωB97M-V": -6.9}, "spread_in_decades": 1.9}, {"celsius": 250, "log10_per_second": {"r²SCAN+rVV10": -3.3, "HSE06-D3(BJ)": -4.8, "rev-vdW-DF2": -4.1, "RPBE": null, "ωB97M-V": -3.4}, "spread_in_decades": 1.5}, {"celsius": 350, "log10_per_second": {"r²SCAN+rVV10": -0.9, "HSE06-D3(BJ)": -2.2, "rev-vdW-DF2": -1.6, "RPBE": null, "ωB97M-V": -1.0}, "spread_in_decades": 1.3}]}, {"of": "Backwards from the path's end over the saddle. The molecule can desorb instead, so this doesn't rank gases by how readily they react.", "rates": [{"celsius": 150, "log10_per_second": {"r²SCAN+rVV10": -2.8, "HSE06-D3(BJ)": -3.5, "rev-vdW-DF2": -2.1, "RPBE": null, "ωB97M-V": -3.1}, "spread_in_decades": 1.4}, {"celsius": 250, "log10_per_second": {"r²SCAN+rVV10": 0.0, "HSE06-D3(BJ)": -0.5, "rev-vdW-DF2": 0.7, "RPBE": null, "ωB97M-V": -0.2}, "spread_in_decades": 1.2}, {"celsius": 350, "log10_per_second": {"r²SCAN+rVV10": 2.0, "HSE06-D3(BJ)": 1.5, "rev-vdW-DF2": 2.5, "RPBE": null, "ωB97M-V": 1.8}, "spread_in_decades": 1.0}]}]}, "states": {"about": "All of these are r²SCAN+rVV10's, unless a key names another method. An atom's number is its place in the cell, and a bonded neighbour is any atom within about 1.3 times the sum of the covalent radii, which at a saddle can be a mere contact. Energies count from the surface before the step, with any arriving gas far away. An imaginary wavenumber is from DFT's curvature along a direction that the optimiser's model gave, so its size is a lower limit. Stiff vibrations are the harmonic ones above 1300 cm⁻¹, of the atoms around the reacting bonds alone. A slab's gap and edges are those of the whole thin slab at its k-points, surface states and underside included, so they aren't the material's own. Where a molecule has no bound empty level, its LUMO is a state of its box. The dipole is the whole cell's, and is positive where its positive end is on top.", "in_order": [{"state": "the surface before the step", "is": "a minimum", "lengths_Å": {"F26–Zr91": 1.87}, "bonded_neighbours_Å": {"F26": "Zr91 1.87", "Zr91": "F26 1.87, F61 2.02, F31 2.03, F56 2.04, F35 2.05, F71 2.12"}, "bader_charges_e": {"F26": -0.65, "Zr91": 2.89}, "gap_eV": {"r²SCAN+rVV10": 5.57, "HSE06-D3(BJ)": 7.06}, "band_edges_from_the_vacuum_eV": {"r²SCAN+rVV10": {"highest_filled": -10.66, "lowest_empty": -5.09}, "HSE06-D3(BJ)": {"highest_filled": -11.84, "lowest_empty": -4.78}}, "dipole_e_Å": -0.31}, {"state": "the arriving gas", "is": "a molecule of SiC₄H₁₂", "lengths_Å": {"Si106–C115": 1.87}, "stiff_vibrations_per_cm": [1455, 1456, 3019, 3097, 3097], "bonded_neighbours_Å": {"Si106": "C115 1.87, C119 1.87, C107 1.87, C111 1.87", "C115": "H118 1.09, H116 1.09, H117 1.09, Si106 1.87"}, "bader_charges_e": {"Si106": 2.94, "C115": -0.72}, "homo_lumo_gap_eV": {"r²SCAN+rVV10": 7.08, "HSE06-D3(BJ)": 7.36}}, {"state": "the adsorbed complex", "is": "a minimum off the path, the lowest that was found with the gas whole, which may lie at another site", "energy_eV": -0.48, "lengths_Å": {"Si106–C115": 1.87, "H112–Zr87": 2.86, "C111–Zr87": 3.59}, "stiff_vibrations_per_cm": [1451, 1453, 3030, 3099, 3114], "bonded_neighbours_Å": {"Zr87": "F84 1.94, F42 2.02, F53 2.09, F65 2.10, F38 2.10, F19 2.16, F36 2.22", "Si106": "C115 1.87, C119 1.87, C107 1.87, C111 1.89", "C111": "H114 1.09, H113 1.09, H112 1.10, Si106 1.89", "H112": "C111 1.10", "C115": "H118 1.09, H117 1.09, H116 1.09, Si106 1.87"}, "bader_charges_e": {"Zr87": 2.91, "Si106": 2.94, "C111": -0.7, "H112": -0.05, "C115": -0.75, "sum over the atoms from the gas": 0.06}, "gap_eV": {"r²SCAN+rVV10": 2.63, "HSE06-D3(BJ)": 3.56}, "dipole_e_Å": -0.13}, {"state": "the path's start", "is": "a minimum", "energy_eV": -0.3, "lengths_Å": {"C115–Zr91": 4.25, "Si106–F26": 3.84, "Si106–C115": 1.88, "F26–Zr91": 1.87}}, {"state": "the saddle", "is": "a saddle", "energy_eV": 1.08, "lengths_Å": {"C115–Zr91": 2.31, "Si106–F26": 1.95, "Si106–C115": 2.5, "F26–Zr91": 2.06}, "angles_deg": {"Si106–C115–Zr91": 84, "F26–Zr91–C115": 72, "C115–Si106–F26": 69, "Zr91–F26–Si106": 107}, "imaginary_wavenumber_per_cm": 215, "stiff_vibrations_per_cm": [1431, 1435, 2891, 3056, 3146], "bonded_neighbours_Å": {"F26": "Si106 1.95, Zr91 2.06", "Zr91": "F61 2.03, F56 2.04, F26 2.06, F31 2.12, F35 2.13, F71 2.13, C115 2.31", "Si106": "C111 1.85, C107 1.86, C119 1.87, F26 1.95", "C115": "H116 1.09, H118 1.09, H117 1.11, Zr91 2.31"}, "bader_charges_e": {"F26": -0.81, "Zr91": 2.8, "Si106": 2.89, "C115": -0.55}, "gap_eV": {"r²SCAN+rVV10": 3.11, "HSE06-D3(BJ)": 4.04}, "dipole_e_Å": 0.6}, {"state": "the path's end", "is": "a minimum", "energy_eV": -0.18, "lengths_Å": {"C115–Zr91": 2.21, "Si106–F26": 1.7, "Si106–C115": 3.79, "F26–Zr91": 2.23}, "stiff_vibrations_per_cm": [1410, 1422, 2988, 3075, 3106], "bonded_neighbours_Å": {"F26": "Si106 1.70, Zr91 2.23", "Zr91": "F61 2.04, F56 2.09, F35 2.11, F31 2.12, F71 2.13, F26 2.23, C115 2.21", "Si106": "F26 1.70, C107 1.84, C119 1.84, C111 1.85", "C115": "H117 1.09, H118 1.09, H116 1.10, Zr91 2.21"}, "bader_charges_e": {"F26": -0.86, "Zr91": 2.74, "Si106": 3.03, "C115": -0.46}, "gap_eV": {"r²SCAN+rVV10": 2.96, "HSE06-D3(BJ)": 3.97}, "dipole_e_Å": 0.74}, {"state": "the surface after the step", "is": "a minimum", "lengths_Å": {"C115–Zr91": 2.18}, "stiff_vibrations_per_cm": [1390, 1398, 2987, 3063, 3082], "bonded_neighbours_Å": {"Zr91": "F61 2.02, F31 2.03, F35 2.05, F56 2.08, F71 2.17, C115 2.18", "C115": "H117 1.09, H118 1.10, H116 1.10, Zr91 2.18"}, "bader_charges_e": {"Zr91": 2.75, "C115": -0.56}, "gap_eV": {"r²SCAN+rVV10": 3.09, "HSE06-D3(BJ)": 4.14}, "band_edges_from_the_vacuum_eV": {"r²SCAN+rVV10": {"highest_filled": -7.81, "lowest_empty": -4.72}, "HSE06-D3(BJ)": {"highest_filled": -8.54, "lowest_empty": -4.4}}, "dipole_e_Å": -0.02}, {"state": "the leaving gas", "is": "a molecule of SiC₃H₉F", "lengths_Å": {"Si106–F26": 1.61}, "bonded_neighbours_Å": {"F26": "Si106 1.61", "Si106": "F26 1.61, C119 1.86, C107 1.86, C111 1.86"}, "bader_charges_e": {"F26": -0.88, "Si106": 3.06}, "homo_lumo_gap_eV": {"r²SCAN+rVV10": 7.31, "HSE06-D3(BJ)": 7.63}}]}, "structures": {"about": "Positions in Å of the reacting groups and the atoms that hold them, with the vacuum along +z. The minima and saddles are r²SCAN+rVV10's. The slab is periodic in its plane, so two bonded atoms may be printed a cell apart.", "the path's start": "F26 12.06 5.69 17.54; F31 10.23 5.09 15.18; F35 14.19 5.20 15.39; F56 12.21 7.39 15.35; F61 12.38 3.36 15.49; F71 12.36 5.50 13.59; Zr91 12.17 5.37 15.69; Si106 12.00 2.48 19.64; C107 10.65 2.79 18.36; H108 10.94 2.41 17.38; H109 9.73 2.28 18.64; H110 10.42 3.85 18.28; C111 11.45 3.20 21.28; H112 11.25 4.27 21.20; H113 10.53 2.72 21.64; H114 12.21 3.06 22.05; C115 13.60 3.31 19.13; H116 13.91 3.01 18.12; H117 13.51 4.40 19.16; H118 14.41 3.03 19.81; C119 12.26 0.64 19.81; H120 11.35 0.14 20.16; H121 12.55 0.19 18.86; H122 13.05 0.42 20.54", "the saddle": "F26 10.95 5.64 17.36; F31 10.21 5.01 15.05; F35 14.19 5.21 15.06; F56 12.22 7.40 15.40; F61 12.38 3.40 15.40; F71 12.28 5.52 13.61; Zr91 12.18 5.39 15.73; Si106 11.52 4.33 18.70; C107 10.30 3.14 17.97; H108 10.72 2.61 17.12; H109 10.08 2.37 18.72; H110 9.36 3.60 17.65; C111 10.90 5.45 20.05; H112 9.97 5.94 19.77; H113 10.74 4.85 20.95; H114 11.63 6.22 20.30; C115 13.50 5.41 17.63; H116 14.37 4.76 17.61; H117 13.81 6.37 17.16; H118 13.33 5.73 18.66; C119 12.88 3.24 19.38; H120 12.38 2.57 20.09; H121 13.32 2.62 18.61; H122 13.67 3.78 19.91", "the path's end": "F26 10.88 4.51 17.33; F31 10.15 5.34 15.06; F35 14.19 5.15 15.21; F56 12.11 7.41 15.32; F61 12.40 3.35 15.46; F71 12.35 5.55 13.61; Zr91 12.16 5.36 15.72; Si106 10.40 3.75 18.78; C107 8.57 3.57 18.65; H108 8.29 2.85 17.89; H109 8.18 3.22 19.61; H110 8.08 4.52 18.42; C111 10.91 4.92 20.11; H112 10.46 5.91 19.98; H113 10.57 4.54 21.07; H114 12.00 5.05 20.16; C115 13.11 6.11 17.57; H116 13.51 5.26 18.13; H117 13.94 6.78 17.32; H118 12.40 6.65 18.20; C119 11.32 2.16 18.79; H120 11.13 1.63 19.72; H121 11.01 1.51 17.97; H122 12.40 2.30 18.70"}, "run_times": ["search for a molecule's low forms with the learned potential OrbMol-v2, 2 runs (14 to 17 atoms): 22 to 34 s each on 8 vCPUs (AMD EPYC).", "search for the step's paths with the learned potential PET-MAD and D3(BJ) (122 atoms): 4,415 s on 16 vCPUs (AMD EPYC).", "r²SCAN+rVV10 relaxation, with the learned potential PET-MAD choosing the steps, 10 runs (105 to 122 atoms): 69 to 636 s each on 16 vCPUs (AMD EPYC, Intel Xeon).", "r²SCAN+rVV10 single point, with a search for lower electronic states, 13 runs (105 to 122 atoms): 87 to 407 s each on 16 vCPUs (AMD EPYC, AMD EPYC 9755, Intel Xeon, Intel Xeon 6975P-C).", "r²SCAN+rVV10 relaxation of a molecule in the DFT code, with the learned potential PET-MAD choosing the steps, 3 runs (14 to 17 atoms): 24 to 35 s each on 8 vCPUs (AMD EPYC).", "r²SCAN+rVV10 single point of a molecule in the DFT code, with a search for lower electronic states, 5 runs (14 to 17 atoms): 28 to 65 s each on 8 vCPUs (AMD EPYC).", "r²SCAN+rVV10 search for saddles and their ends in the DFT code, with the learned potential PET-MAD choosing the steps (122 atoms): 7,467 s on 16 vCPUs (Intel Xeon).", "rev-vdW-DF2 single point of a molecule in the DFT code, with a search for lower electronic states, 4 runs (14 to 17 atoms): 20 to 41 s each on 8 vCPUs (AMD EPYC, AMD EPYC 9755).", "RPBE single point of a molecule in the DFT code, with a search for lower electronic states, 4 runs (14 to 17 atoms): 11 to 24 s each on 8 vCPUs (AMD EPYC, AMD EPYC 9755).", "HSE06-D3(BJ) single point of a molecule in the DFT code, with a search for lower electronic states, 3 runs (14 to 17 atoms): 30 to 49 s each on 8 vCPUs (AMD EPYC).", "ωB97M-V single point of a molecule in the DFT code, with a search for lower electronic states, 2 runs (14 to 17 atoms): 81 to 106 s each on 8 vCPUs (AMD EPYC).", "rev-vdW-DF2 single point, with a search for lower electronic states, 3 runs (105 to 108 atoms): 80 to 128 s each on 16 vCPUs (AMD EPYC, AMD EPYC 9755, Intel Xeon).", "RPBE single point, with a search for lower electronic states, 3 runs (105 to 108 atoms): 38 to 55 s each on 16 vCPUs (AMD EPYC, Intel Xeon, Intel Xeon 6975P-C).", "HSE06-D3(BJ) single point, with a search for lower electronic states, 3 runs (105 to 108 atoms): 17 to 19 s each on one H100.", "ωB97M-V single point, with a search for lower electronic states, 3 runs (105 to 108 atoms): 42 to 46 s each on one H100.", "rev-vdW-DF2 single points on 4 structures in the DFT code, with a search for lower electronic states (122 atoms): 388 s on 16 vCPUs (AMD EPYC 9755).", "RPBE single points on 4 structures in the DFT code, with a search for lower electronic states (122 atoms): 390 s on 16 vCPUs (AMD EPYC 9755).", "HSE06-D3(BJ) single points on 4 structures in the DFT code, with a search for lower electronic states (122 atoms): 83 s on one H100.", "ωB97M-V single points on 4 structures in the DFT code, with a search for lower electronic states (122 atoms): 222 s on one H100.", "r²SCAN+rVV10 force constants by finite differences in the DFT code, 5 runs (105 to 122 atoms): 702 to 1,757 s each on 16 vCPUs (AMD EPYC, AMD EPYC 9755, Intel Xeon 6975P-C).", "r²SCAN+rVV10 force constants by finite differences in the DFT code, 2 runs (14 to 17 atoms): 197 to 452 s each on 8 vCPUs (AMD EPYC, AMD EPYC 9755).", "search for bound states with the learned potential PET-MAD and D3(BJ) (122 atoms): 290 s on 16 vCPUs (Intel Xeon).", "search for low forms with the learned potential PET-MAD and D3(BJ) (108 atoms): 1,802 s on 16 vCPUs (AMD EPYC).", "r²SCAN+rVV10 relaxation of a molecule in the DFT code, with the learned potential OrbMol-v2 choosing the steps, 2 runs (14 to 17 atoms): 19 to 21 s each on 16 vCPUs (AMD EPYC).", "HSE06-D3(BJ) single point of a molecule in the DFT code, with a search for lower electronic states (17 atoms): 10 s on one H200.", "ωB97M-V single point of a molecule in the DFT code, with a search for lower electronic states, 2 runs (14 to 17 atoms): 18 s each on one H200.", "a run of the DFT code that needed more memory (14 atoms): 55 s on 8 vCPUs (AMD EPYC)."]}